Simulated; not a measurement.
{"formula": "SrBi4Fe4TiO15", "space_group": "Cm", "property": "band gap and magnetic moments under pressure", "method": {"name": "r²SCAN+U (U = 2.5 eV on Fe and 1.4 eV on Ti), from cells of slightly less and more volume with the shape and atoms relaxed, at 0 K", "program": "dft", "known_error": "In our tests of r²SCAN on nine mostly stiff crystals without moments, the gap's dE/d ln V was on average 1.0 eV from the measured one and its dE/dP 7 meV per GPa, though a soft crystal's error per GPa can be many times that, and those tests say nothing of a magnet's slopes."}, "notes": ["The slopes leave out spin–orbit coupling, which can change them.", "The remaining notes are on the crystal's structure and ground state.", "In our tests on oxides, the gap in r²SCAN with a U missed measured ones by 0.5 eV on average, and was about as often too wide as too narrow.", "With spin–orbit coupling a gap in r²SCAN+U is usually too narrow, so it needn't be nearer the real one than the gap without.", "r²SCAN+U can choose the wrong magnetic order, or give one to a crystal that really has none."], "caution": "Some of these results are doubtful; see the notes after them.", "values": {"gap_slope_with_pressure_meV_per_GPa": 13.1, "gap_slope_with_log_volume_eV": -0.92, "least_direct_gap_slope_with_log_volume_eV": null, "log_moment_slope_with_log_volume": 0.07, "hydrostatic_bulk_modulus_GPa": 70.1}, "structure": {"cell": {"a": 5.363, "b": 26.678, "c": 4.736, "beta": 92.77}, "sites": [["Sr", "2a", 0.0071, 0, -0.0858], ["Bi", "4b", 0.0333, 0.3996, 0.8565], ["Bi", "4b", 0.0328, 0.2009, 0.8597], ["Fe", "4b", -0.0173, 0.0988, 0.4375], ["Fe", "4b", 0.4782, 0.1998, 0.4329], ["Ti", "2a", 0.4802, 0, 0.441], ["O", "2a", 0.4925, 0, 0.0679], ["O", "4b", 0.2194, 0.152, 0.5638], ["O", "4b", 0.2226, 0.3514, 0.5663], ["O", "4b", 0.2288, 0.2502, 0.569], ["O", "4b", 0.2284, 0.4501, 0.5747], ["O", "4b", 0.2425, 0.05, 0.5405], ["O", "4b", 0.4342, 0.4023, 0.0481], ["O", "4b", 0.4435, 0.2011, 0.0427]], "relaxed_in": "r²SCAN+U (U = 2.5 eV on Fe and 1.4 eV on Ti)", "starting_structure": "a calculated one from the Materials Project"}, "ground_state": {"method": "r²SCAN+U", "program": "dft", "energy_above_hull_meV_per_atom": 23, "band_gap_eV": 2.8, "band_gap_with_spin_orbit_eV": 2.57, "magnetic_order": "antiferromagnetic"}, "notes_on_the_results": {"notes": ["With 2% less and more volume (steps of 0.02 in ln V), and the shape and atoms relaxed, in the same magnetic order, the pressure changes by +1.47 and −1.34 GPa, which is a bulk modulus of 70.1 GPa. Each 1% of volume changes a by 0.16%, b by 0.14% and c by 0.71%, and the angles too.", "The r²SCAN+U gap changes by +17 meV when squeezed and by −20 meV when stretched, so dE/d ln V is −0.92 eV and dE/dP is 13.1 meV per GPa.", "The least direct gap is given no slope, since the cell folds the bands of a smaller one.", "The integral of the spin density's size, which is 0.75 μB per atom, changes by −0.13% when squeezed and by +0.14% when stretched, so d ln m/d ln V is 0.07.", "Its elastic constants didn't settle whether the structure is mechanically stable, and these results are for it with its symmetry kept.", "A slope of under 1 eV in the volume is within the method's error, so even its sign is unsure.", "The remaining notes are on the crystal's structure and ground state.", "The crystal's relaxation moved far from the starting structure."]}, "run_times": {"this_property": ["r²SCAN+U relaxation in a fixed cell, 9 runs (25 atoms, 120 k-points, spin-polarised): from 58 s (1 step) to 7.2 min (6 steps) on 16 vCPUs, summing to 30 min.", "r²SCAN+U single point with band energies, 3 runs (25 atoms, 120 k-points, bands at 50 k-points, spin-polarised): 48 s to 2.0 min each on 16 vCPUs, summing to 3.7 min.", "Together these used 8.9 vCPU-hours."]}}